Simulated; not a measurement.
{"formula": "Rh2Pt5", "space_group": "C2/m", "property": "plasma frequency and Fermi velocity", "method": {"name": "r²SCAN", "program": "The DFT code and BoltzTraP2 26.3.1", "known_error": "In our tests on 28 metals, its plasma frequencies missed the measured ones by 13% in the median and were mostly too high, most of all in the magnets Fe and FeSn, at 1.7 and 2.6 times the measured."}, "notes": ["BoltzTraP2 interpolated the bands from 11012 irreducible k-points. The sums over the Fermi surface are at 300 K, without spin–orbit coupling. The plasma frequency is Drude's, unscreened. All electrons are taken to have one mean free path λ, which isn't calculated. Correlations that make electrons heavier are left out.", "These are the figures of the magnetic order that is given, and can change much with that order.", "The remaining notes are on the crystal's structure and ground state.", "The magnetic orders were compared without spin–orbit coupling, which is strong on Rh, and can change which is lowest.", "r²SCAN can give a metal moments that are too large, or that the real one lacks, and can choose the wrong order."], "caution": "Some of these results are doubtful; see the notes after them.", "values": {"plasma_frequency_eV": 6.54, "rms_fermi_velocity_1e5_m_per_s": 4.49, "resistivity_times_mean_free_path_1e-16_ohm_m2": 6.07, "lowest_plasma_frequency_eV": 6.14, "highest_plasma_frequency_eV": 6.81, "resistivity_times_mean_free_path_along_best_axis_1e-16_ohm_m2": 5.61, "resistivity_times_mean_free_path_along_worst_axis_1e-16_ohm_m2": 6.99, "spin_polarisation_of_current_percent": 8}, "structure": {"cell": {"a": 8.759, "b": 3.899, "c": 6.193, "beta": 98.03}, "sites": [["Rh", "4i", 0.2835, 0, 0.8582], ["Pt", "2a", 0, 0, 0], ["Pt", "4i", 0.1439, 0, 0.4304], ["Pt", "4i", 0.4287, 0, 0.2787]], "relaxed_in": "r²SCAN", "starting_structure": "a calculated one from the Alexandria database"}, "ground_state": {"method": "r²SCAN", "program": "dft", "energy_above_hull_meV_per_atom": 4, "magnetic_order": "ferromagnetic"}, "notes_on_the_results": {"notes": ["The plasma frequency is 6.81 eV along b, 6.65 at 4° from [10−1] and 6.14 at 23° from [101], with a root mean square of 6.54.", "The resistivity times λ is 5.61 × 10⁻¹⁶ Ω m² along b, 5.80 at 6° from [10−1] and 6.99 at 26° from [101], with a harmonic mean of 6.07.", "The mean plasma frequency is 4.80 eV for the majority spin and 4.45 eV for the minority spin, which add in squares. In these sums the two spins have 0.64 and 0.58 states per eV and atom, with root-mean-square velocities of 4.53 and 4.43 × 10⁵ m/s. With one relaxation time, the current's spin polarisation is 8%, in favour of the majority spin.", "These figures aren't quite converged: between the two densest k-meshes that were used, the lowest, the middle and the highest plasma frequency differ by 0.22, 0.26 and 0.24 eV, and their root mean square by 4%."]}, "run_times": {"this_property": ["r²SCAN single point with band energies, 38 runs (7 atoms, 864 k-points, spin-polarised): from 18 s (bands at 320 k-points) to 31 s (bands at 550 k-points) on 16 vCPUs, summing to 16 min.", "BoltzTraP2, band interpolation and Boltzmann transport, 3 runs (7 atoms): from 17 s (18 bands, 216 irreducible k-points) to 32 s (19 bands, 1,403 irreducible k-points) on 4 vCPUs (AMD EPYC), summing to 68 s.", "BoltzTraP2, band interpolation and Boltzmann transport, 2 runs (7 atoms, 19 bands): 59 s (3,958 irreducible k-points) and 5.8 min (11,012 irreducible k-points) on 32 vCPUs (AMD EPYC).", "Together these used 7.9 vCPU-hours."]}}